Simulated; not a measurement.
{"formula": "RbLiO", "space_group": "Pnma", "property": "infrared spectrum", "method": {"name": "r²SCAN, from the harmonic vibrations at Γ and the Born charges", "program": "dft", "known_error": "In our tests of r²SCAN on 200 measured infrared and Raman lines of 41 crystals, half of the frequencies were within 1.6% and nine in ten within 7%, soft ones worst, but no intensity was compared with a measurement."}, "notes": ["By symmetry, the optical modes are 6Ag + 3B1g + 6B2g + 3B3g, seen in Raman spectra alone; 5B1u + 2B2u + 5B3u, seen in infrared spectra alone; and 3Au, seen in neither.", "Only a few kinds of bond are examined in naming a mode's motion, so it may also stretch others.", "The lines are at their harmonic, transverse frequencies. Stability away from Γ wasn't calculated. Intensities are areas, averaged over directions and for a mole of the formula as it's written. A relative one has the largest as 100, and is null where symmetry forbids the line. Brackets give the direction of the field that is absorbed. Only the main shares of the kinetic energy are given.", "The remaining notes are on the crystal's structure and ground state.", "The gap in r²SCAN is typically 20 to 30% too narrow, by our tests."], "caution": "Some of these results are doubtful; see the notes after them.", "values": {"infrared_active_lines": 12, "strongest_line_cm-1": 582, "its_intensity_km_per_mol": 330, "total_intensity_km_per_mol": 1062, "highest_polar_longitudinal_frequency_cm-1": 681, "lines": [{"frequency_cm-1": 13, "symmetry": "Au", "relative_intensity": null, "raman_active": false, "kinetic_energy": "Rb 94%"}, {"frequency_cm-1": 38, "symmetry": "B3g", "relative_intensity": null, "raman_active": true, "kinetic_energy": "Rb 100%"}, {"frequency_cm-1": 47, "symmetry": "B1g", "relative_intensity": null, "raman_active": true, "kinetic_energy": "Rb 100%"}, {"frequency_cm-1": 47, "symmetry": "Ag", "relative_intensity": null, "raman_active": true, "kinetic_energy": "Rb 88%"}, {"frequency_cm-1": 64, "symmetry": "B3u (∥ a)", "relative_intensity": 0, "raman_active": false, "kinetic_energy": "Rb 98%"}, {"frequency_cm-1": 81, "symmetry": "B2u (∥ b)", "relative_intensity": 18, "raman_active": false, "kinetic_energy": "O 54%, Li 25%, Rb 21%"}, {"frequency_cm-1": 82, "symmetry": "B1u (∥ c)", "relative_intensity": 0, "raman_active": false, "kinetic_energy": "Rb 67%, O 21%"}, {"frequency_cm-1": 90, "symmetry": "Au", "relative_intensity": null, "raman_active": false, "kinetic_energy": "O 64%, Li 30%"}, {"frequency_cm-1": 104, "symmetry": "B2g", "relative_intensity": null, "raman_active": true, "kinetic_energy": "Rb 79%, O 19%"}, {"frequency_cm-1": 104, "symmetry": "Ag", "relative_intensity": null, "raman_active": true, "kinetic_energy": "Rb 99%"}, {"frequency_cm-1": 105, "symmetry": "B2g", "relative_intensity": null, "raman_active": true, "kinetic_energy": "Rb 96%"}, {"frequency_cm-1": 127, "symmetry": "Ag", "relative_intensity": null, "raman_active": true, "kinetic_energy": "O 85%"}, {"frequency_cm-1": 137, "symmetry": "B1u (∥ c)", "relative_intensity": 39, "raman_active": false, "kinetic_energy": "O 70%, Rb 21%"}, {"frequency_cm-1": 153, "symmetry": "B3u (∥ a)", "relative_intensity": 30, "raman_active": false, "kinetic_energy": "O 63%, Rb 20%, Li 17%"}, {"frequency_cm-1": 163, "symmetry": "B2g", "relative_intensity": null, "raman_active": true, "kinetic_energy": "O 71%, Rb 22%"}, {"frequency_cm-1": 181, "symmetry": "B1u (∥ c)", "relative_intensity": 2, "raman_active": false, "kinetic_energy": "O 56%, Rb 31%"}, {"frequency_cm-1": 198, "symmetry": "B3u (∥ a)", "relative_intensity": 2, "raman_active": false, "kinetic_energy": "O 68%, Li 30%"}, {"frequency_cm-1": 313, "symmetry": "B1g", "relative_intensity": null, "raman_active": true, "kinetic_energy": "O 90%"}, {"frequency_cm-1": 316, "symmetry": "B3g", "relative_intensity": null, "raman_active": true, "kinetic_energy": "O 90%"}, {"frequency_cm-1": 320, "symmetry": "Ag", "relative_intensity": null, "raman_active": true, "kinetic_energy": "Li 95%"}, {"frequency_cm-1": 334, "symmetry": "B2g", "relative_intensity": null, "raman_active": true, "kinetic_energy": "Li 87%"}, {"frequency_cm-1": 389, "symmetry": "Ag", "relative_intensity": null, "raman_active": true, "kinetic_energy": "O 96%", "motion": "stretches Li–O"}, {"frequency_cm-1": 411, "symmetry": "B2g", "relative_intensity": null, "raman_active": true, "kinetic_energy": "O 92%", "motion": "stretches Li–O"}, {"frequency_cm-1": 452, "symmetry": "B1u (∥ c)", "relative_intensity": 32, "raman_active": false, "kinetic_energy": "Li 83%, O 16%"}, {"frequency_cm-1": 470, "symmetry": "B3u (∥ a)", "relative_intensity": 46, "raman_active": false, "kinetic_energy": "Li 73%, O 26%"}, {"frequency_cm-1": 517, "symmetry": "B1u (∥ c)", "relative_intensity": 15, "raman_active": false, "kinetic_energy": "Li 78%, O 21%", "motion": "stretches Li–O"}, {"frequency_cm-1": 524, "symmetry": "Ag", "relative_intensity": null, "raman_active": true, "kinetic_energy": "Li 96%", "motion": "stretches Li–O"}, {"frequency_cm-1": 528, "symmetry": "B2g", "relative_intensity": null, "raman_active": true, "kinetic_energy": "Li 93%", "motion": "stretches Li–O"}, {"frequency_cm-1": 544, "symmetry": "B3u (∥ a)", "relative_intensity": 38, "raman_active": false, "kinetic_energy": "Li 72%, O 27%", "motion": "stretches Li–O"}, {"frequency_cm-1": 582, "symmetry": "B2u (∥ b)", "relative_intensity": 100, "raman_active": false, "kinetic_energy": "Li 69%, O 31%", "motion": "stretches Li–O"}, {"frequency_cm-1": 582, "symmetry": "Au", "relative_intensity": null, "raman_active": false, "kinetic_energy": "Li 68%, O 32%", "motion": "stretches Li–O"}, {"frequency_cm-1": 685, "symmetry": "B1g", "relative_intensity": null, "raman_active": true, "kinetic_energy": "Li 90%", "motion": "stretches Li–O"}, {"frequency_cm-1": 685, "symmetry": "B3g", "relative_intensity": null, "raman_active": true, "kinetic_energy": "Li 90%", "motion": "stretches Li–O"}]}, "structure": {"cell": {"a": 6.525, "b": 3.494, "c": 8.88}, "sites": [["Rb", "4c", 0.0027, 0.25, 0.1789], ["Li", "4c", 0.3977, 0.25, 0.0023], ["O", "4c", 0.187, 0.25, 0.5478]], "relaxed_in": "r²SCAN", "starting_structure": "a measured one from the Crystallography Open Database"}, "ground_state": {"method": "r²SCAN", "program": "dft", "energy_above_hull_meV_per_atom": 0, "magnetic_order": "none"}, "notes_on_the_results": {"notes": ["The Born charges, as means over directions and each element's atoms, are 1.14 for Rb, 0.83 for Li and −1.98 for O.", "The lowest vibration at Γ, at 13 cm⁻¹, is too near zero to tell whether the crystal would distort."]}, "run_times": {"this_property": ["r²SCAN DFPT Γ-point phonons, permittivity and Born charges with their ground state (12 atoms, 48 k-points, further k-points of its own for the field's response): 11 s on 16 vCPUs (AMD EPYC)."]}}